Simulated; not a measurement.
{"formula": "EuMnSbF", "space_group": "P4/nmm", "property": "effective masses", "method": {"name": "r²SCAN without spin–orbit coupling or phonons, as the bare bands' conductivity masses, averaged over each edge's carriers at 300 K", "program": "The DFT code and BoltzTraP2 26.3.1", "known_error": "We have no test on magnets or on bands as narrow as its holes', whose masses depend strongly on the functional, and whose real carriers often hop as small polarons."}, "notes": ["A carrier's mass is the harmonic mean over directions.", "The distance to the next band is the least at one k-point, among the states within 0.1 eV of the edge.", "The masses are averaged over magnetic domains.", "The moments are held in their order, which a real crystal may have lost at 300 K. Another order, even of nearly the same energy, can halve or double a heavy mass.", "Values are capped at 50 mₑ. A heavier mass is only rough, and the interpolation's noise can make it far too light.", "r²SCAN puts europium's filled 4f states too high, so the holes here may be theirs where a real crystal's aren't.", "The remaining notes are on the crystal's structure and ground state.", "r²SCAN can make the volume of a compound of divalent Eu 5% too small.", "r²SCAN puts europium's filled 4f states too high, so the real gap may be much wider than r²SCAN's.", "With spin–orbit coupling a gap in r²SCAN is usually too narrow, so it needn't be nearer the real one than the gap without.", "r²SCAN can choose the wrong magnetic order, or give one to a crystal that really has none."], "caution": "Some of these results are doubtful; see the notes after them.", "structure": {"origin_choice": 2, "cell": {"a": 4.276, "c": 9.355}, "sites": [["Eu", "2c", 0.25, 0.25, 0.3578], ["Mn", "2a", 0.75, 0.25, 0], ["Sb", "2c", 0.25, 0.25, 0.818], ["F", "2b", 0.75, 0.25, 0.5]], "relaxed_in": "r²SCAN", "starting_structure": "a measured one from the Crystallography Open Database"}, "values": {"electron_mass_mₑ": 2.0, "electron_masses_by_direction_mₑ": {"in the ab plane": 1.9, "along c": 2.5}, "electron_density_of_states_mass_mₑ": 2.0, "effective_density_of_conduction_states_at_300_K_per_cm3": 7e+19, "conduction_bottom_at": "M", "distance_to_the_next_conduction_band_of_its_spin_eV": 0.08, "hole_mass_mₑ": "over 50", "hole_masses_by_direction_mₑ": {"in the ab plane": 46, "along c": "over 50"}, "hole_density_of_states_mass_mₑ": 33, "effective_density_of_valence_states_at_300_K_per_cm3": 4.7e+21, "valence_top_at": "A", "distance_to_the_next_valence_band_of_its_spin_eV": 0.0}, "ground_state": {"method": "r²SCAN", "program": "dft", "energy_above_hull_meV_per_atom": 0, "magnetic_order": "antiferromagnetic", "kind_of_order_is_decided_in_this_method": false}, "notes_on_the_results": {"notes": ["Spin–orbit coupling, which is left out, takes much of r²SCAN's gap, so the real masses may be far from these, and even several times lighter.", "The valence band comes within 0.02 eV of its top at M too.", "Holes, whose edge lies at A: 46.5 mₑ in the ab plane and 370 along c, with a harmonic mean of 66. Their band comes within 0.02 eV of that edge at M, where the gap counts as direct. Their density-of-states mass, with all bands and valleys, is 32.9 mₑ. At the edge's own wavevector, the next band of its spin lies 0.09 eV lower. Among the states within 0.1 eV of the edge, that vertical distance falls to zero.", "HSE06 puts the valence top at Z, so the holes' masses may differ from these.", "The gap of these bands, 0.16 eV, is well under HSE06's, 1.28, so their edges may be other states than the real ones, or have other shapes.", "The real crystal may be a metal, without these band edges.", "The remaining notes are on the crystal's structure and ground state.", "The magnetic order is undecided, since the lowest states are too close to rank with confidence.", "In its magnetic order, a distortion strains the crystal by up to 0.2%, which is averaged out in the structure that is given."]}, "run_times": {"this_property": ["r²SCAN single point with band energies, 5 runs (8 atoms, 216 k-points, spin-polarised): from 18 s (bands at 64 k-points) to 54 s (bands at 320 k-points) on 16 vCPUs (AMD EPYC), summing to 2.5 min.", "r²SCAN single point with band energies (8 atoms, 216 k-points, bands at 1 k-point, spin-polarised): 36 s on 4 vCPUs (AMD EPYC).", "BoltzTraP2, band interpolation and Boltzmann transport (8 atoms, 18 bands, 274 irreducible k-points): 9 s on 4 vCPUs (Intel Xeon).", "Together these used 44 vCPU-minutes."]}}